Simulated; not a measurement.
{"formula": "PdAg2Bi", "space_group": "F-43m", "property": "Bader charges", "method": {"name": "r²SCAN, with Bader's analysis of the density", "program": "our DFT code", "known_error": "In our tests on over 100 crystals, our DFT code's and VASP's mean charges of an element differed by 0.01 e in the median, and by about 0.3 e at most, in perchlorates, where our DFT code's match a calculation with all the electrons."}, "notes": ["Sites are numbered by element in the order of the structure's list, and are given only where an element's atoms differ by 0.05 e or more.", "A Bader charge is not an oxidation state: in a salt it's usually smaller, and in an alloy it also counts how the atoms share the space.", "Our own script averages the atoms' charges, and gives any maximum of the density on a bond between two like atoms of a non-metal or metalloid to those atoms.", "Electrons between the atoms, as in an electride, count as an atom's unless the density has a maximum there.", "The values leave out spin–orbit coupling."], "structure": {"cell": {"a": 6.758}, "sites": [["Pd", "4a", 0, 0, 0], ["Ag", "4b", 0.5, 0.5, 0.5], ["Ag", "4c", 0.25, 0.25, 0.25], ["Bi", "4d", 0.75, 0.75, 0.75]], "relaxed_in": "r²SCAN", "starting_structure": "a calculated one from the Open Quantum Materials Database"}, "values": {"mean_charges_e": {"Pd": -0.36, "Ag": 0.01, "Bi": 0.33}, "charges_of_unlike_sites_e": {"Ag1": -0.03, "Ag2": 0.05}, "mean_basin_volumes_Å3": {"Pd": 19.0, "Ag": 17.9, "Bi": 22.3}}, "ground_state": {"method": "r²SCAN", "program": "our DFT code", "energy_above_hull_meV_per_atom": 118, "magnetic_order": "none"}, "notes_on_the_results": {"notes": ["The remaining notes are on the crystal's structure and ground state.", "Spin–orbit coupling takes the ground state's density of states at the Fermi level from 0.26 to 0.31 per eV per atom."]}, "run_times": {"this_property": ["Our DFT code, r²SCAN single point with Bader charges (4 atoms, 14×14×14 k-mesh): 9 s on 4 vCPUs (AMD EPYC)."]}}